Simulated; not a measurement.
{"formula": "Ti2Sn", "space_group": "P6_3/mmc", "property": "surface energy and work function", "of": {"face": "(1 0 -1 0)", "termination": "half a plane of Ti, with TiSn at 1.37 Å beneath it as cut"}, "method": {"name": "r²SCAN on a slab", "program": "dft", "known_error": "In our r²SCAN tests, work functions were 0.2 eV too low on average and up to 0.7 (37 faces of 16 crystals), and five elements' mean surface energies within 21% of measurement; compounds' are untested."}, "notes": ["The surface stress is rough: in our test on one face of a metal, it went from 0.8 to 1.9 N/m with the mesh and the thickness.", "The cut leaves half of one plane on each side, and a face that ends in a whole plane can have very different values.", "The cut breaks 30.0 Ti–Sn (2.73 to 3.07 Å) and 22.5 Ti–Ti (3.07 Å) bonds per nm², for the two new faces together.", "The slab is bare and stoichiometric. A learned potential (PET-OMat) chose its cut and starting positions, from which r²SCAN relaxed it. A reconstruction may have been missed, and no other thickness was tried.", "The values leave out spin–orbit coupling.", "The remaining notes are on the crystal's structure and ground state.", "A real form can lie above another if it is made at high pressure or temperature. DFT can also misrank two forms, as r²SCAN puts rutile above anatase, and hcp Co above bcc."], "caution": "The crystal's structure or ground state is in some doubt; see the notes after the results.", "structure": {"cell": {"a": 4.734, "c": 5.626}, "sites": [["Ti", "2a", 0, 0, 0], ["Ti", "2c", "1/3", "2/3", 0.25], ["Sn", "2d", "1/3", "2/3", 0.75]], "relaxed_in": "r²SCAN", "starting_structure": "a measured one from the Crystallography Open Database", "slab": {"atoms": 48, "thickness_A": 16.4, "surface_cell": {"a": 5.63, "b": 9.47, "gamma": 90.0}}}, "values": {"surface_energy_J_per_m2": 1.75, "work_function_eV": 3.83, "tensile_surface_stress_averaged_over_directions_N_per_m": 0.3, "outer_atoms_move_out_from_slab_middle_A": {"Ti": -0.43}}, "ground_state": {"method": "r²SCAN", "program": "dft", "energy_above_hull_meV_per_atom": 14, "magnetic_order": "none"}, "notes_on_the_results": {"notes": ["Another cut of this face gives 1.8 J/m².", "The remaining notes are on the crystal's structure and ground state.", "The crystal lies 14 meV per atom above another structure of this formula, one from Alexandria in space group Pnma."]}, "run_times": {"this_property": ["The learned potential PET-OMat, screening and relaxations of candidate slabs, 3 runs (at most 112 atoms): from 24 s (1 face) to 2.4 min (13 faces) on 16 vCPUs, summing to 3.3 min.", "r²SCAN relaxation in a fixed cell, 5 runs (cell with vacuum): from 45 s (18 atoms, 64 k-points, 3 steps) to 8.2 min (48 atoms, 28 k-points, 5 steps) on 16 vCPUs, summing to 18 min.", "r²SCAN single point, 7 runs: from 12 s (18 atoms, 144 k-points, cell with vacuum) to 85 s (48 atoms, 60 k-points, cell with vacuum) on 16 vCPUs, summing to 5.3 min.", "r²SCAN single point, 3 runs (6 atoms): from 7 s (12×12×12 k-mesh) to 29 s (1,920 k-points) on 4 vCPUs (AMD EPYC), summing to 54 s.", "Together these used 7.3 vCPU-hours.", "These runs were for 5 cuts of its faces together."]}}